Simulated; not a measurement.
{"formula": "Sr5As4", "space_group": "Cmce", "property": "band gap", "method": {"name": "HSE06, without phonons or spin–orbit coupling, but for the values that name the coupling", "program": "dft", "known_error": "In our tests on 150 semiconductors to which it gave 1 to 4 eV, HSE06 missed the measured gap by 0.3 eV on average, and was up to about 1 eV too narrow in ionic ones."}, "notes": ["HSE06's band edges were sought on its k-mesh, at points where the ground state's bands lie at or near their edges, and where its own levels pointed to a narrower gap. So a place that symmetry doesn't fix is usually taken from those bands, and is only rough.", "Coordinates of k are in the reciprocal axes of the conventional cell."], "structure": {"cell": {"a": 16.074, "b": 8.116, "c": 8.156}, "sites": [["Sr", "4a", 0, 0, 0], ["Sr", "16g", 0.1468, 0.1683, 0.3367], ["As", "8d", 0.1968, 0, 0], ["As", "8f", 0, 0.1105, 0.6103]], "relaxed_in": "r²SCAN+rVV10", "starting_structure": "a calculated one from the Open Quantum Materials Database"}, "values": {"band_gap_eV": 1.04, "gap_type": "indirect", "valence_top_at": "zone-boundary point k = (1, 0, 0)", "conduction_bottom_at": "near k = (0.04, 0.02, 0.44)", "least_direct_gap_eV": 1.43, "least_direct_gap_at": "near k = (0, 0.25, 0.19)", "band_gap_with_spin_orbit_eV": 1.04}, "ground_state": {"method": "r²SCAN+rVV10", "program": "dft", "energy_above_hull_meV_per_atom": 0, "band_gap_eV": 0.67, "magnetic_order": "none"}, "notes_on_the_results": {"notes": ["Spin–orbit coupling doesn't change the gap in r²SCAN on this structure, and so is taken not to change HSE06's."]}, "run_times": {"this_property": ["HSE06 single point with band energies (18 atoms, 36 k-points, bands at 6 k-points): 41 s on 32 vCPUs (AMD EPYC).", "r²SCAN single point, 2 runs (18 atoms): 18 s (3×3×3 k-mesh) and 41 s (90 k-points) on 4 vCPUs (AMD EPYC).", "r²SCAN single point with band energies, 5 runs (18 atoms, 48 k-points): from 9 s (bands at 13 k-points) to 22 s (bands at 63 k-points) on 16 vCPUs (AMD EPYC), summing to 66 s.", "r²SCAN+SOC single point with band energies (18 atoms, 36 k-points, with a search for the band edges over many further k-points): 30 s on 16 vCPUs (AMD EPYC).", "Together these used 51 vCPU-minutes.", "Of these, the runs added for a study of the band edges with spin–orbit coupling (methods run: r²SCAN, r²SCAN+SOC) used 30 vCPU-minutes.", "A calculation may also rest on runs that weren't added for it."]}}